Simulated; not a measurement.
{"material": "amorphous SiO₂/largely crystalline HfO₂ with an oxide layer of 75% Lu and 25% Ge", "family": "dipole layers between amorphous silica and largely crystalline hafnia", "design": {"dopant": "Ge", "codopant": "Lu", "share": 75}, "added_cations_1e14_per_cm2": {"Ge": 1.81, "Lu": 5.44}, "method": "Learned potentials made this structure. NEP89 quenched the two films, and PET-MAD relaxed them, and then, with every mass set to 25 u, melted the middle of the stack at 5000 K, held it at 3200 K for 4.5 ps, cooled it to 1400 K in 9 ps and then to 100 K, and relaxed it. r²SCAN at 500 eV (PAW, Γ point, dipole correction) then relaxed it for up to 12 steps, towards 0.12 eV/Å. Atoms tagged 0 stayed where the potentials put them, and those tagged 2 moved as one body. The undoped stacks' and crystalline oxides' values were calculated beforehand in the DFT code, with the same PAW files. A threshold shift is the vacuum step of a blank, which is the same stack with a layer of HfO₂, less this stack's.", "check_against_measurements": "This method missed its check: for six elements, differences between mean shifts were 0.32 V off, where 0.25 was allowed and predicting no change gives 0.44. That supports a large change's direction, and not its size. The other quantities are unchecked. No measured shift was compared for Ge. No measured shift was compared for Lu.", "limits": "There is no silicon channel, gate metal or fixed charge, and the layer was put at the interface by hand. The potentials have no explicit long-range electrostatics. PET-MAD's energies favour large dipoles more than r²SCAN's do, so it probably exaggerates differences between layers. The slab's free faces can set its gap. The melt's height is fixed by an assumed volume for each oxide, which the added thickness mostly repeats.", "note": "This is one small glass. Its step scatters from glass to glass by 0.6 to 1.2 V, depending on the layer, so only the mean of many is a prediction. A state's shares are as the DFT code divides it among the atoms, and another division would give other shares.", "zero_of_the_shifts": "The blank only adds HfO₂ to HfO₂, which should shift nothing, yet its vacuum step lies 0.26 ± 0.05 V from that of the stack with no layer, for an unknown cause. So the zero of these shifts is unsure by about that much, and those from the blank were mostly more negative than the measured ones. This layer's mean shift is negative from the blank and positive from the stack with no layer, so the calculation doesn't show which way it moves a threshold.", "threshold_shift_of_all_cells_V": {"mean": -0.256, "standard_error": 0.082, "cells": 127, "mean_from_the_stack_with_no_layer": 0.015}, "r2SCAN": {"vacuum_step_hafnia_less_silica_eV": -0.743, "slab_gap_eV": 4.015, "highest_filled_state_shares": {"O": 0.91, "Si": 0.0, "Hf": 0.01, "Lu": 0.07, "Ge": 0.01}, "lowest_empty_state_shares": {"O": 0.56, "Si": 0.03, "Hf": 0.29, "Lu": 0.1, "Ge": 0.03}, "threshold_shift_V": 0.009, "largest_force_left_eV_per_angstrom": 0.09, "dopants": {"Ge": {"effective_coordination_number": 3.91, "oxygen_bond_angstrom": 1.747, "share_of_its_oxygens_on_Si": 0.38, "share_of_its_oxygens_on_Hf": 0.12}, "Lu": {"effective_coordination_number": 4.87, "oxygen_bond_angstrom": 2.196, "share_of_its_oxygens_on_Si": 0.43, "share_of_its_oxygens_on_Hf": 0.43}}, "Si_O_Si_bridges": 42, "oxygens_on_one_Si": 12, "O_O_bonds": 0}, "structure_from_the_learned_potentials": {"cell_angstrom": [10.5, 10.5, 29.0], "elements": "O O Si O O O O O O O Si O O O Si Si O O Si Si O O Si Si O O Si O Si Si O Si Si Si Si Si O Si Si O Si O Si O O O O O Si O O O O O O Si O O O O O O O Si O O Si O O O O O O Hf Hf Hf O O O Hf O O O O O Hf O O O Hf Hf Hf O O O Hf O O O O O Hf O O O O O O O Hf O O O O Hf O Hf O O Hf Hf O O O Hf O O O O O Hf O Hf Hf Hf Hf O Hf O O O Hf O Hf O O Lu Lu O O Lu O Lu O Ge O Ge O O Lu O O O O Lu", "tags": "101000101101001011110110100000111000111111111010111100001000001000010111221122212111221111121222212112122121221211111212211122222221111211122221111111111111111111111", "positions_angstrom": [[8.626, 8.871, 10.024], [10.096, 2.97, 6.078], [2.173, 0.13, 11.14], [10.276, 7.886, 8.201], [8.275, 9.634, 7.558], [0.673, 5.413, 7.319], [8.14, 4.594, 10.467], [6.567, 9.819, 5.413], [1.136, 6.06, 9.7], [1.41, 0.716, 12.419], [7.968, 6.648, 6.427], [9.62, 5.826, 14.152], [10.433, 0.871, 7.622], [6.603, 4.826, 8.419], [6.623, 7.494, 11.894], [10.237, 1.318, 6.068], [4.009, 1.464, 13.452], [6.593, 1.073, 12.227], [4.805, 5.466, 12.203], [1.395, 4.824, 10.734], [8.426, 7.992, 5.571], [8.716, 2.35, 13.18], [9.44, 5.987, 15.724], [3.906, 7.888, 7.977], [3.797, 6.654, 11.583], [9.047, 0.356, 5.443], [1.273, 0.52, 8.453], [5.052, 3.951, 6.597], [8.095, 9.594, 5.945], [8.754, 8.41, 8.509], [3.284, 1.221, 10.657], [4.058, 8.198, 11.085], [3.066, 2.47, 9.636], [2.573, 0.771, 5.913], [4.541, 2.48, 7.048], [5.128, 10.182, 6.078], [2.982, 9.286, 11.714], [8.166, 1.375, 12.004], [9.122, 8.933, 11.587], [7.945, 8.169, 12.451], [6.714, 5.199, 10.016], [5.485, 8.642, 11.681], [3.127, 4.242, 14.545], [2.697, 3.91, 10.296], [1.475, 5.286, 12.239], [2.347, 10.496, 7.349], [2.336, 2.232, 18.052], [4.578, 6.407, 7.828], [9.206, 3.468, 10.036], [0.12, 3.684, 10.866], [6.765, 6.776, 10.423], [5.469, 4.636, 10.946], [7.896, 7.128, 7.996], [5.435, 1.147, 6.76], [3.135, 2.264, 6.252], [9.962, 4.317, 7.04], [9.04, 0.0, 12.027], [4.354, 2.448, 8.654], [2.32, 7.533, 7.738], [6.473, 6.124, 6.07], [8.878, 5.3, 6.317], [1.109, 0.936, 5.232], [4.024, 8.407, 9.496], [0.96, 6.769, 8.213], [9.624, 3.639, 8.487], [4.681, 8.892, 6.963], [5.628, 5.337, 7.22], [1.724, 2.047, 8.838], [3.78, 10.468, 5.154], [10.484, 8.195, 11.856], [2.528, 5.746, 14.795], [1.26, 10.185, 9.838], [5.864, 5.791, 21.836], [7.119, 2.289, 23.417], [8.677, 4.311, 18.574], [6.214, 2.326, 19.698], [8.587, 5.793, 22.022], [5.865, 2.29, 21.835], [5.827, 0.54, 23.792], [3.501, 0.598, 18.568], [5.825, 7.546, 23.791], [4.926, 5.392, 18.004], [2.072, 4.017, 19.834], [1.896, 3.238, 14.212], [0.572, 4.042, 23.783], [9.704, 7.542, 22.31], [8.383, 0.309, 16.462], [9.874, 7.7, 20.182], [7.197, 4.046, 19.96], [1.563, 2.257, 16.116], [8.841, 0.582, 18.407], [7.121, 9.288, 23.417], [10.099, 5.832, 18.381], [3.34, 2.292, 22.031], [5.868, 9.286, 21.834], [9.702, 4.041, 22.309], [0.573, 0.541, 23.784], [8.99, 4.508, 16.396], [8.589, 9.29, 22.023], [4.68, 4.002, 20.183], [2.197, 9.688, 18.146], [4.451, 7.544, 22.321], [10.174, 9.299, 18.071], [8.269, 7.54, 23.84], [3.014, 4.042, 23.843], [7.505, 9.029, 18.344], [5.826, 4.044, 23.792], [4.743, 0.509, 20.207], [8.266, 4.042, 23.836], [1.864, 9.29, 23.417], [9.955, 3.869, 20.096], [0.572, 7.541, 23.784], [5.173, 7.603, 20.09], [4.867, 2.264, 18.219], [5.87, 5.72, 19.679], [7.805, 2.468, 18.04], [0.909, 2.263, 19.698], [0.615, 5.786, 21.827], [8.524, 7.184, 16.338], [1.865, 5.789, 23.416], [7.121, 5.792, 23.417], [2.096, 0.639, 20.116], [7.293, 0.602, 19.791], [7.61, 6.137, 18.783], [9.702, 0.542, 22.311], [3.337, 9.294, 22.031], [3.013, 0.542, 23.846], [3.338, 5.793, 22.03], [0.612, 2.289, 21.829], [8.268, 0.54, 23.838], [4.453, 0.542, 22.322], [10.026, 0.558, 20.13], [8.948, 7.591, 18.304], [0.992, 9.279, 19.745], [5.999, 9.415, 19.659], [4.454, 4.044, 22.32], [2.927, 7.929, 16.507], [3.628, 3.957, 18.33], [2.139, 5.348, 17.769], [0.614, 9.287, 21.829], [8.585, 2.291, 22.023], [1.866, 2.291, 23.415], [3.012, 7.542, 23.844], [1.057, 5.802, 19.732], [6.016, 6.34, 12.879], [10.38, 2.003, 17.876], [0.731, 6.945, 13.355], [6.452, 9.957, 16.23], [3.394, 3.602, 16.04], [8.587, 2.054, 10.546], [0.367, 2.5, 12.992], [5.255, 9.797, 14.42], [8.426, 2.334, 15.624], [10.427, 1.937, 15.061], [5.616, 0.957, 13.702], [0.45, 6.795, 16.106], [2.193, 6.413, 16.402], [2.296, 0.5, 15.8], [6.502, 1.484, 15.13], [3.058, 10.099, 13.972], [1.964, 7.513, 19.81], [1.497, 8.716, 14.295], [4.191, 4.474, 13.326], [5.091, 9.94, 17.876], [1.177, 9.133, 16.343]]}, "structure_after_r2SCAN": {"cell_angstrom": [10.5, 10.5, 29.0], "elements": "O O Si O O O O O O O Si O O O Si Si O O Si Si O O Si Si O O Si O Si Si O Si Si Si Si Si O Si Si O Si O Si O O O O O Si O O O O O O Si O O O O O O O Si O O Si O O O O O O Hf Hf Hf O O O Hf O O O O O Hf O O O Hf Hf Hf O O O Hf O O O O O Hf O O O O O O O Hf O O O O Hf O Hf O O Hf Hf O O O Hf O O O O O Hf O Hf Hf Hf Hf O Hf O O O Hf O Hf O O Lu Lu O O Lu O Lu O Ge O Ge O O Lu O O O O Lu", "tags": "101000101101001011110110100000111000111111111010111100001000001000010111221122212111221111121222212112122121221211111212211122222221111211122221111111111111111111111", "positions_angstrom": [[8.708, 8.913, 10.014], [10.096, 2.97, 6.078], [2.194, 0.197, 11.15], [10.276, 7.886, 8.201], [8.275, 9.634, 7.558], [0.673, 5.413, 7.319], [8.192, 4.627, 10.462], [6.567, 9.819, 5.413], [1.167, 6.092, 9.709], [1.535, 0.886, 12.436], [7.968, 6.648, 6.427], [9.81, 6.077, 14.086], [10.433, 0.871, 7.622], [6.603, 4.826, 8.419], [6.74, 7.595, 11.83], [10.237, 1.318, 6.068], [4.29, 1.641, 13.425], [6.841, 1.116, 12.254], [4.941, 5.575, 12.17], [1.438, 4.845, 10.713], [8.426, 7.992, 5.571], [8.987, 2.424, 13.131], [9.743, 6.256, 15.665], [3.906, 7.888, 7.977], [3.859, 6.748, 11.633], [9.047, 0.356, 5.443], [1.273, 0.52, 8.453], [5.052, 3.951, 6.597], [8.095, 9.594, 5.945], [8.754, 8.41, 8.509], [3.324, 1.244, 10.628], [4.124, 8.277, 11.077], [3.069, 2.484, 9.62], [2.573, 0.771, 5.913], [4.541, 2.48, 7.048], [5.128, 10.182, 6.078], [3.058, 9.373, 11.697], [8.407, 1.412, 12.007], [9.271, 8.973, 11.561], [8.061, 8.25, 12.406], [6.788, 5.262, 9.986], [5.576, 8.725, 11.615], [3.485, 4.357, 14.542], [2.73, 3.94, 10.255], [1.528, 5.208, 12.255], [2.347, 10.496, 7.349], [2.811, 2.457, 18.007], [4.578, 6.407, 7.828], [9.249, 3.489, 10.035], [0.172, 3.731, 10.823], [6.873, 6.847, 10.373], [5.524, 4.747, 10.888], [7.896, 7.128, 7.996], [5.435, 1.147, 6.76], [3.135, 2.264, 6.252], [9.962, 4.317, 7.04], [9.253, 0.028, 12.012], [4.354, 2.448, 8.654], [2.32, 7.533, 7.738], [6.473, 6.124, 6.07], [8.878, 5.3, 6.317], [1.109, 0.936, 5.232], [4.042, 8.421, 9.486], [0.96, 6.769, 8.213], [9.624, 3.639, 8.487], [4.681, 8.892, 6.963], [5.628, 5.337, 7.22], [1.725, 2.054, 8.829], [3.78, 10.468, 5.154], [10.633, 8.225, 11.818], [2.932, 5.895, 14.706], [1.269, 10.223, 9.863], [6.42, 6.083, 21.774], [7.674, 2.581, 23.356], [9.149, 4.611, 18.539], [6.716, 2.616, 19.636], [9.143, 6.085, 21.961], [6.42, 2.581, 21.774], [6.382, 0.832, 23.731], [3.994, 0.858, 18.534], [6.381, 7.838, 23.73], [5.364, 5.673, 17.941], [2.6, 4.273, 19.793], [2.233, 3.387, 14.256], [1.128, 4.333, 23.722], [10.259, 7.833, 22.249], [8.765, 0.595, 16.439], [10.368, 8.008, 20.124], [7.692, 4.345, 19.914], [1.866, 2.473, 16.132], [9.311, 0.854, 18.359], [7.677, 9.58, 23.356], [10.561, 6.129, 18.316], [3.895, 2.584, 21.97], [6.423, 9.578, 21.772], [10.257, 4.333, 22.248], [1.128, 0.832, 23.723], [9.271, 4.822, 16.382], [9.144, 9.582, 21.962], [5.195, 4.273, 20.117], [2.675, 9.973, 18.07], [5.007, 7.836, 22.26], [10.633, 9.572, 17.996], [8.824, 7.831, 23.779], [3.569, 4.333, 23.782], [7.991, 9.31, 18.334], [6.381, 4.335, 23.731], [5.26, 0.794, 20.154], [8.822, 4.333, 23.774], [2.42, 9.582, 23.356], [10.49, 4.175, 20.028], [1.127, 7.833, 23.723], [5.662, 7.888, 20.052], [5.35, 2.525, 18.17], [6.331, 6.004, 19.61], [8.279, 2.756, 18.004], [1.428, 2.522, 19.654], [1.171, 6.077, 21.766], [8.944, 7.526, 16.302], [2.421, 6.081, 23.354], [7.676, 6.083, 23.355], [2.615, 0.892, 20.084], [7.792, 0.89, 19.745], [8.065, 6.431, 18.725], [10.258, 0.834, 22.25], [3.892, 9.586, 21.97], [3.568, 0.834, 23.785], [3.893, 6.085, 21.968], [1.167, 2.581, 21.768], [8.824, 0.832, 23.777], [5.009, 0.834, 22.261], [10.539, 0.836, 20.065], [9.411, 7.871, 18.281], [1.495, 9.542, 19.68], [6.492, 9.7, 19.619], [5.009, 4.335, 22.259], [3.276, 8.064, 16.486], [4.108, 4.201, 18.256], [2.522, 5.491, 17.671], [1.17, 9.578, 21.768], [9.141, 2.582, 21.962], [2.422, 2.582, 23.354], [3.567, 7.833, 23.783], [1.544, 6.034, 19.652], [6.148, 6.455, 12.828], [10.862, 2.267, 17.836], [1.021, 7.068, 13.329], [6.896, 10.085, 16.175], [3.824, 3.778, 16.024], [8.689, 2.059, 10.512], [0.629, 2.804, 13.012], [5.513, 9.958, 14.449], [8.662, 2.612, 15.619], [10.668, 2.396, 15.097], [5.876, 1.098, 13.724], [0.822, 6.903, 15.942], [2.557, 6.553, 16.303], [2.474, 0.706, 15.668], [6.795, 1.631, 15.121], [3.319, 10.28, 13.897], [2.435, 7.762, 19.706], [1.798, 8.856, 14.24], [4.47, 4.511, 13.269], [5.57, 10.185, 17.831], [1.581, 9.309, 16.316]]}, "run_times": ["melt and quench of 2 cells with the learned potential PET-MAD, 64 runs (165 atoms): 2,014 to 6,081 s each on 4 vCPUs (AMD EPYC, Intel Xeon).", "r²SCAN relaxation, 128 runs (165 atoms): 111 to 1,196 s each on 16 vCPUs (AMD EPYC, Intel Xeon).", "HSE06 single point, 4 runs (165 atoms): 721 to 975 s each on 16 vCPUs (AMD EPYC, Intel Xeon)."]}